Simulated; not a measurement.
{"series": "Core levels after adsorption of butyl compounds, BuX, on bare Ru(0001)", "what_changes": "the head group X", "about": "These values are gathered from the members' own records, and the series may have further members that aren't given here. A pair of members is compared in the methods that have both. The methods disagree on it if two put it in opposite orders, each by more than any stated margin, and it's otherwise too close to tell if one is within that margin. Signs are counted likewise. A percentage is null where the mean size is within the margin. Agreement between methods doesn't show that they're right.", "quantities": [{"quantity": "shift of the named atom's line from the free molecule's, in eV", "methods_and_checks": ["Plane-wave PAW DFT in VASP 6.6.1, as the difference of total energies with and without a core hole, corrected on a surface for the hole's periodic images. Each functional takes the same structure, which r²SCAN+rVV10 in our DFT code relaxed, mostly from a learned potential's proposal. Each element's binding energies are tied to one measured line, so the functionals' agreement on their size shows little, and it's their changes between members that test them. The runs have a frozen core, and on our test molecules r²SCAN's 2p shifts of Al, Si, P and S were on average 6 to 7% larger than all-electron PySCF's, by up to 0.6 eV, and some metals' were off by as large a share or more. A small shift whose initial- and final-state parts nearly cancel can be off by a larger one. A member with unlike atoms of an element gives the sort that its note names. Unless the quantity names an element, that atom can be of another element from one member to the next, as the one that binds comes first. Outside metals each face has its own zero, its vacuum level, so a change of binding energy between faces includes that of their potentials, and spectra wouldn't show it as it stands. Members can differ in their site and coverage, and their own records have the known errors."], "members": [{"member": "BuNH2", "note": "1s of N in BuNH2, bonded to 2 H and C, and to Ru of the surface; counted from free BuNH2's N bonded to 2 H and C; its sort is unchecked against measurements", "r²SCAN": 0.02, "RPBE": -0.12, "PBEsol": 0.08}, {"member": "BuOH", "note": "1s of O in BuOH, bonded to H and C, and to Ru of the surface; counted from free BuOH's O bonded to H and C; its sort is unchecked against measurements", "r²SCAN": -0.63, "RPBE": -0.82, "PBEsol": -0.6}, {"member": "BuSH", "note": "2p3/2 of S in BuSH, bonded to H and C, and to 2 Ru of the surface; counted from free BuSH's S bonded to H and C; its sort is unchecked against measurements", "r²SCAN": 0.02, "RPBE": -0.16, "PBEsol": 0.07}, {"member": "BuPO3H2", "note": "2p3/2 of P in BuPO3H2, bonded to 3 O and C; counted from free BuPO3H2's P bonded to 3 O and C; its sort is unchecked against measurements", "r²SCAN": -0.28, "RPBE": -0.42, "PBEsol": -0.32}], "agreement": {"margin": 0.1, "all methods": {"on_each_member's_sign": {"agree": 2, "disagree": 0, "too_close_to_tell": 2}, "on_each_pair's_order": {"agree": 5, "disagree": 0, "too_close_to_tell": 1}}, "RPBE against r²SCAN": {"on_each_member's_sign": {"agree": 2, "disagree": 0, "too_close_to_tell": 2}, "on_each_pair's_order": {"agree": 5, "disagree": 0, "too_close_to_tell": 1}, "mean_difference": -0.162, "mean_absolute_difference_as_percent_of_the_mean_size": 68.4, "mean_absolute_difference_in_changes_between_members_as_percent_of_their_mean_size": 8.4}, "PBEsol against r²SCAN": {"on_each_member's_sign": {"agree": 2, "disagree": 0, "too_close_to_tell": 2}, "on_each_pair's_order": {"agree": 5, "disagree": 0, "too_close_to_tell": 1}, "mean_difference": 0.025, "mean_absolute_difference_as_percent_of_the_mean_size": 18.9, "mean_absolute_difference_in_changes_between_members_as_percent_of_their_mean_size": 14.2}}}, {"quantity": "C 1s binding energy from the Fermi level, in eV", "methods_and_checks": ["Plane-wave PAW DFT in VASP 6.6.1, as the difference of total energies with and without a core hole, corrected on a surface for the hole's periodic images. Each functional takes the same structure, which r²SCAN+rVV10 in our DFT code relaxed, mostly from a learned potential's proposal. Each element's binding energies are tied to one measured line, so the functionals' agreement on their size shows little, and it's their changes between members that test them. The runs have a frozen core, and on our test molecules r²SCAN's 2p shifts of Al, Si, P and S were on average 6 to 7% larger than all-electron PySCF's, by up to 0.6 eV, and some metals' were off by as large a share or more. A small shift whose initial- and final-state parts nearly cancel can be off by a larger one. A member with unlike atoms of an element gives the sort that its note names. Unless the quantity names an element, that atom can be of another element from one member to the next, as the one that binds comes first. Outside metals each face has its own zero, its vacuum level, so a change of binding energy between faces includes that of their potentials, and spectra wouldn't show it as it stands. Members can differ in their site and coverage, and their own records have the known errors."], "members": [{"member": "BuNH2", "note": "1s of C in BuNH2, bonded to 2 H, N and C; its sort is unchecked against measurements", "r²SCAN": 285.92, "RPBE": 285.88, "PBEsol": 285.81}, {"member": "BuOH", "note": "1s of C in BuOH, bonded to 2 H, O and C; its sort is unchecked against measurements", "r²SCAN": 286.41, "RPBE": 286.32, "PBEsol": 286.25}, {"member": "BuSH", "note": "1s of C in BuSH, bonded to 2 H, C and S; its sort is unchecked against measurements", "r²SCAN": 284.94, "RPBE": 284.91, "PBEsol": 284.9}, {"member": "BuPO3H2", "note": "1s of C in BuPO3H2, bonded to 2 H, C and P; its sort is unchecked against measurements", "r²SCAN": 285.02, "RPBE": 285.01, "PBEsol": 284.93}], "agreement": {"margin": 0.1, "all methods": {"on_each_member's_sign": {"agree": 4, "disagree": 0}, "on_each_pair's_order": {"agree": 5, "disagree": 0, "too_close_to_tell": 1}}, "RPBE against r²SCAN": {"on_each_member's_sign": {"agree": 4, "disagree": 0}, "on_each_pair's_order": {"agree": 5, "disagree": 0, "too_close_to_tell": 1}, "mean_difference": -0.0425, "mean_absolute_difference_as_percent_of_the_mean_size": 0.0, "mean_absolute_difference_in_changes_between_members_as_percent_of_their_mean_size": 4.7}, "PBEsol against r²SCAN": {"on_each_member's_sign": {"agree": 4, "disagree": 0}, "on_each_pair's_order": {"agree": 5, "disagree": 0, "too_close_to_tell": 1}, "mean_difference": -0.1, "mean_absolute_difference_as_percent_of_the_mean_size": 0.0, "mean_absolute_difference_in_changes_between_members_as_percent_of_their_mean_size": 7.2}}}, {"quantity": "shift from the substrate's own line, of a surface atom that the species has changed, in eV", "methods_and_checks": ["Plane-wave PAW DFT in VASP 6.6.1, as the difference of total energies with and without a core hole, corrected on a surface for the hole's periodic images. Each functional takes the same structure, which r²SCAN+rVV10 in our DFT code relaxed, mostly from a learned potential's proposal. Each element's binding energies are tied to one measured line, so the functionals' agreement on their size shows little, and it's their changes between members that test them. The runs have a frozen core, and on our test molecules r²SCAN's 2p shifts of Al, Si, P and S were on average 6 to 7% larger than all-electron PySCF's, by up to 0.6 eV, and some metals' were off by as large a share or more. A small shift whose initial- and final-state parts nearly cancel can be off by a larger one. A member with unlike atoms of an element gives the sort that its note names. Unless the quantity names an element, that atom can be of another element from one member to the next, as the one that binds comes first. Outside metals each face has its own zero, its vacuum level, so a change of binding energy between faces includes that of their potentials, and spectra wouldn't show it as it stands. Members can differ in their site and coverage, and their own records have the known errors."], "members": [{"member": "BuNH2", "note": "3d5/2 of surface Ru bonded to 9 Ru, and to N of the species; its sort is unchecked against measurements", "r²SCAN": -0.16, "RPBE": -0.16, "PBEsol": -0.14}, {"member": "BuOH", "note": "3d5/2 of surface Ru bonded to 9 Ru, and to O of the species; its sort is unchecked against measurements", "r²SCAN": -0.17, "RPBE": -0.18, "PBEsol": -0.14}, {"member": "BuSH", "note": "3d5/2 of surface Ru bonded to 9 Ru, and to S of the species; its sort is unchecked against measurements", "r²SCAN": -0.24, "RPBE": -0.24, "PBEsol": -0.22}, {"member": "BuPO3H2", "note": "3d5/2 of surface Ru bonded to 9 Ru, and to O of the species; its sort is unchecked against measurements", "r²SCAN": -0.14, "RPBE": -0.14, "PBEsol": -0.11}], "agreement": {"margin": 0.1, "all methods": {"on_each_member's_sign": {"agree": 4, "disagree": 0}, "on_each_pair's_order": {"agree": 0, "disagree": 0, "too_close_to_tell": 6}}, "RPBE against r²SCAN": {"on_each_member's_sign": {"agree": 4, "disagree": 0}, "on_each_pair's_order": {"agree": 0, "disagree": 0, "too_close_to_tell": 6}, "mean_difference": -0.0025, "mean_absolute_difference_as_percent_of_the_mean_size": 1.4, "mean_absolute_difference_in_changes_between_members_as_percent_of_their_mean_size": null}, "PBEsol against r²SCAN": {"on_each_member's_sign": {"agree": 4, "disagree": 0}, "on_each_pair's_order": {"agree": 0, "disagree": 0, "too_close_to_tell": 6}, "mean_difference": 0.025, "mean_absolute_difference_as_percent_of_the_mean_size": 14.1, "mean_absolute_difference_in_changes_between_members_as_percent_of_their_mean_size": null}}}, {"quantity": "O 1s binding energy from the Fermi level, in eV", "methods_and_checks": ["Plane-wave PAW DFT in VASP 6.6.1, as the difference of total energies with and without a core hole, corrected on a surface for the hole's periodic images. Each functional takes the same structure, which r²SCAN+rVV10 in our DFT code relaxed, mostly from a learned potential's proposal. Each element's binding energies are tied to one measured line, so the functionals' agreement on their size shows little, and it's their changes between members that test them. The runs have a frozen core, and on our test molecules r²SCAN's 2p shifts of Al, Si, P and S were on average 6 to 7% larger than all-electron PySCF's, by up to 0.6 eV, and some metals' were off by as large a share or more. A small shift whose initial- and final-state parts nearly cancel can be off by a larger one. A member with unlike atoms of an element gives the sort that its note names. Unless the quantity names an element, that atom can be of another element from one member to the next, as the one that binds comes first. Outside metals each face has its own zero, its vacuum level, so a change of binding energy between faces includes that of their potentials, and spectra wouldn't show it as it stands. Members can differ in their site and coverage, and their own records have the known errors."], "members": [{"member": "BuOH", "note": "1s of O in BuOH, bonded to H and C, and to Ru of the surface; its sort is unchecked against measurements", "r²SCAN": 532.96, "RPBE": 532.91, "PBEsol": 532.93}, {"member": "BuPO3H2", "note": "1s of O in BuPO3H2, bonded to P, and to Ru of the surface; its sort is unchecked against measurements", "r²SCAN": 531.42, "RPBE": 531.35, "PBEsol": 531.43}], "agreement": {"margin": 0.1, "all methods": {"on_each_member's_sign": {"agree": 2, "disagree": 0}, "on_each_pair's_order": {"agree": 1, "disagree": 0}}, "RPBE against r²SCAN": {"on_each_member's_sign": {"agree": 2, "disagree": 0}, "on_each_pair's_order": {"agree": 1, "disagree": 0}, "mean_difference": -0.06, "mean_absolute_difference_as_percent_of_the_mean_size": 0.0, "mean_absolute_difference_in_changes_between_members_as_percent_of_their_mean_size": 1.3}, "PBEsol against r²SCAN": {"on_each_member's_sign": {"agree": 2, "disagree": 0}, "on_each_pair's_order": {"agree": 1, "disagree": 0}, "mean_difference": -0.01, "mean_absolute_difference_as_percent_of_the_mean_size": 0.0, "mean_absolute_difference_in_changes_between_members_as_percent_of_their_mean_size": 2.6}}}]}